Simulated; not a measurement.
{"formula": "CrRhBr6", "space_group": "C2", "property": "magnetic ordering temperature, exchange couplings and magnons", "method": {"name": "r²SCAN+U+rVV10 (U = 1 eV on Cr) fit to collinear orders' energies, with a classical Monte Carlo", "program": "The DFT code and UppASD 6.0.2", "known_error": "On oxides and fluorides with a U it was mostly too low, and came within a quarter of the measured ordering temperature for 7 of 9 in our first test but only 1 of 11 in a second, where it gave 0.1 to 2 times the measured one, and it was far too high for a ferromagnetic iodide."}, "notes": ["These values belong to the calculated collinear order, which may well not be the real one, and another order would have others.", "The couplings are from the energies of collinear orders, with the relaxed crystal held. 16 runs were made, in cells of up to 32 atoms. The k-meshes have 16 to 32 points.", "The Curie–Weiss temperature is much rougher than an ordering temperature, and can have the wrong sign where couplings compete.", "A coupling's neighbours are the number of such pairs that an atom of its first site has, on average.", "With the same couplings, quantum spins S would have mean-field and Curie–Weiss temperatures (S + 1)/S times as large as these classical ones.", "With a U the couplings and magnons may still be too strong. Classical spins order too low, which can hide that in the temperature.", "The remaining notes are on the crystal's structure and ground state.", "In our tests on five chlorides and bromides, the gap in r²SCAN with a U was up to 1.5 eV too narrow.", "r²SCAN+U+rVV10 can choose the wrong magnetic order, or give one to a crystal that really has none."], "caution": "The crystal's structure or ground state is in some doubt; see the notes after the results.", "structure": {"cell": {"a": 6.304, "b": 10.911, "c": 6.426, "beta": 108.17}, "sites": [["Cr", "2a", 0, 0, 0], ["Rh", "2a", 0, 0.6668, 0], ["Br", "4c", 0.2237, 0.8322, 0.2357], ["Br", "4c", 0.253, 0.0089, 0.7668], ["Br", "4c", 0.2494, 0.659, 0.767]], "relaxed_in": "r²SCAN+U+rVV10 (U = 1 eV on Cr)", "starting_structure": "a calculated one from the Open Quantum Materials Database"}, "values": {"curie_temperature_K": 6.0, "mean_field_temperature_K": 8.5, "curie_weiss_temperature_K": 8.5, "model_keeps_the_order": true, "magnon_bandwidth_meV": 2.5, "spin_wave_stiffness_meV_Å2": 7.6, "exchange_stiffness_pJ_per_m": 0.04, "mean_spins_with_what_they_induce_μB": {"Cr": 3.0}, "chief_couplings": [{"pair": "Cr–Cr", "distance_Å": 6.3, "neighbours": 2, "J_meV": 0.32}, {"pair": "Cr–Cr", "distance_Å": 6.3, "neighbours": 4, "J_meV": 0.31}, {"pair": "Cr–Cr", "distance_Å": 6.43, "neighbours": 2, "J_meV": 0.17}, {"pair": "Cr–Cr", "distance_Å": 7.47, "neighbours": 2, "J_meV": -0.17}, {"pair": "Cr–Cr", "distance_Å": 8.27, "neighbours": 4, "J_meV": 0.07}]}, "ground_state": {"method": "r²SCAN+U+rVV10", "program": "dft", "energy_above_hull_meV_per_atom": 4, "magnetic_order": "ferromagnetic", "kind_of_order_is_decided_in_this_method": false}, "notes_on_the_results": {"notes": ["They are fitted to E = −Σ J e·e over pairs of unit vectors, so a positive J favours parallel spins. There are 5 couplings, out to 8.3 Å, which take in those of longer bonds. The fit misses the energies by 0.02 meV per spin, where those energies span 1.8 meV per spin.", "All of one atom's couplings add up to: Cr +2.19 meV.", "In the model this order is stable against every small turn, so no spiral, canting or other order lies lower.", "The magnons are from linear spin-wave theory without anisotropy. Their stiffness is the geometric mean of three principal values that run from 2.3 to 15 meV Å².", "The remaining notes are on the crystal's structure and ground state.", "The magnetic order is undecided, since the lowest states are too close to rank with confidence.", "The gap depends on the order: in r²SCAN+U+rVV10 and on the same k-points, another state, with opposed spins and no net moment, has a gap that is 0.13 eV wider."]}, "run_times": {"this_property": ["r²SCAN+U+rVV10 single point, 14 runs (spin-polarised): from 10 s (16 atoms, 24 k-points) to 36 s (32 atoms, 16 k-points) on 16 vCPUs, summing to 4.8 min.", "r²SCAN+U+rVV10 single point, 2 runs (16 atoms, 24 k-points, spin-polarised): 29 to 37 s each on 4 vCPUs (Intel Xeon).", "UppASD, classical Heisenberg Monte Carlo temperature scan with the model's ground state and spin waves (1 spin and 7 couplings per cell, supercells of some thousands of spins): 16 s on 16 vCPUs (AMD EPYC).", "Together these used 85 vCPU-minutes."]}}